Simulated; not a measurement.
{"formula": "TlCaCeBr6", "space_group": "P-31c", "property": "band gap", "method": {"name": "HSE06, without phonons or spin–orbit coupling", "program": "dft", "known_error": "We have no test on such magnets, and in our tests on 44 magnetic insulators of 3d metals HSE06 missed the measured gap by 0.7 eV on average."}, "notes": ["The least direct gap is taken within one spin.", "Spin–orbit coupling, which is left out, may narrow this gap.", "In our tests on 202 insulators with thallium, it took 0.15 eV off the gap in the median, and up to 1.0.", "The remaining notes are on the crystal's structure and ground state.", "r²SCAN+U can choose the wrong magnetic order, or give one to a crystal that really has none."], "caution": "The crystal's structure or ground state is in some doubt; see the notes after the results.", "structure": {"cell": {"a": 7.563, "c": 14.025}, "sites": [["Tl", "2b", 0, 0, 0], ["Ca", "2c", "1/3", "2/3", 0.25], ["Ce", "2d", "2/3", "1/3", 0.25], ["Br", "12i", 0.0027, 0.3686, 0.1324]], "relaxed_in": "r²SCAN+U (U = 1 eV on Ce)", "starting_structure": "a calculated one from the Alexandria database"}, "values": {"band_gap_eV": 4.52, "gap_type": "indirect", "valence_top_at": "Γ", "conduction_bottom_at": "M", "least_direct_gap_eV": 4.6, "least_direct_gap_at": "Γ", "band_gap_with_spin_orbit_eV": null, "sizes_of_the_largest_moments_within_atomic_spheres_μB": {"Ce": 0.99}}, "ground_state": {"method": "r²SCAN+U", "program": "dft", "energy_above_hull_meV_per_atom": 25, "band_gap_eV": 2.13, "band_gap_with_spin_orbit_eV": 2.04, "magnetic_order": "ferromagnetic", "kind_of_order_is_decided_in_this_method": false}, "notes_on_the_results": {"notes": ["Both edges belong to the majority spin.", "HSE06 with spin–orbit coupling isn't set up here for magnets. The change that the coupling makes in r²SCAN+U would leave a gap of 4.43 eV, but what it does to this partly filled shell there needn't hold in HSE06.", "The remaining notes are on the crystal's structure and ground state.", "The magnetic order is undecided, since the lowest states are too close to rank with confidence. The spins lie 7.6 Å or more apart and hardly couple, so they would be paramagnetic at all but the lowest temperatures."]}, "run_times": {"this_property": ["HSE06 single point with band energies (18 atoms, 12 k-points, bands at 2 k-points, spin-polarised): 5.8 min on 16 vCPUs (Intel Xeon)."]}}